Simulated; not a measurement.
{"formula": "AuInGa", "space_group": "F-43m", "property": "relaxed structure and formation energy", "method": {"name": "r²SCAN", "program": "our DFT code", "known_error": "On alloys and other crystals with few anions or none in our tests, it missed measured formation enthalpies by 0.05 eV per atom and volumes by 1.5% on average. Its competing phases and elements may have used any of our builds. Put on one zero, their energies agreed within 0.13 meV per atom in nine of ten, but about one magnetic run in fifty ended in another state."}, "notes": ["A learned potential took the relaxation's first steps, and DFT finished it. No distortion of lower symmetry was looked for, except any that an order of spins or orbitals brings, so the crystal may be unstable against one.", "The values with spin–orbit coupling rest on a further run, with no atom moved. All the others leave it out. In our tests on six compounds, our DFT code and VASP differed by 0.01 eV per atom on average in the coupling's effect on the formation energy.", "The hull is built from a list of measured and predicted phases of these elements, in the same method. Most of those were relaxed by a learned potential and then loosely by DFT, which in a few left the potential's cell as it was.", "In our tests the cohesive energies of 22 transition metals missed by 0.4 eV per atom on average, and a compound carries its elements' errors in proportion.", "The states at the Fermi level are averaged over about 0.1 eV.", "The formation energy is relative to fcc Au, tetragonal In and α-Ga."], "structure": {"cell": {"a": 6.365}, "sites": [["Au", "4a", 0, 0, 0], ["In", "4c", 0.25, 0.25, 0.25], ["Ga", "4d", 0.75, 0.75, 0.75]], "relaxed_in": "r²SCAN", "before_relaxation": {"source": "a calculated one from the Alexandria database", "space_group": "F-43m", "cell": {"a": 6.487}, "sites": [["Au", "4a", 0, 0, 0], ["In", "4c", 0.25, 0.25, 0.25], ["Ga", "4d", 0.75, 0.75, 0.75]]}}, "values": {"formation_energy_eV_per_atom": -0.235, "energy_above_hull_meV_per_atom": 33, "cohesive_energy_eV_per_atom": 3.12, "band_gap_eV": 0.0, "states_at_fermi_level_per_eV_per_atom": 0.3, "unenhanced_sommerfeld_coefficient_mJ_per_K2_per_mol_of_atoms": 0.72, "density_g_per_cm3": 9.83, "volume_Å3_per_atom": 21.49, "magnetic_order": "none", "formation_energy_with_spin_orbit_eV_per_atom": -0.257, "band_gap_with_spin_orbit_eV": 0.0, "states_at_fermi_level_with_spin_orbit_per_eV_per_atom": 0.3, "dimensions_of_bonding": 3, "is_polar": false, "nearest_neighbours_Å": {"Au–Ga": 2.76, "Au–In": 2.76}, "neighbours": {"Au": "4 In at 2.76 Å and 4 Ga at 2.76 Å", "In": "4 Au at 2.76 Å and 6 Ga at 3.18 Å", "Ga": "4 Au at 2.76 Å and 6 In at 3.18 Å"}, "lowest_mixture_of_other_formulas": [{"formula": "AuGa2", "space_group": "Fm-3m", "share_of_atoms": 0.5, "formation_energy_eV_per_atom": -0.225, "structure_is_from": "the Materials Project"}, {"formula": "AuIn2", "space_group": "Fm-3m", "share_of_atoms": 0.5, "formation_energy_eV_per_atom": -0.312, "structure_is_from": "the Materials Project"}], "energy_above_that_mixture_meV_per_atom": 33}, "notes_on_the_results": {"notes": ["Another structure of this formula, one from OQMD in space group P4/nmm, lies 18 meV per atom below the crystal. That structure has a formation energy of −0.253 eV per atom and 21.5 Å³ per atom, and is listed with 6 atoms in its primitive cell. On its own mesh of k-points, that structure's gap is zero in r²SCAN.", "No lower state came from starting with parallel spins."]}, "run_times": {"relaxation_and_ground_state": ["The learned potential PET-MAD, first guess at the structure, which DFT may not use (3 atoms): 11 s on 4 vCPUs (AMD EPYC).", "Our DFT code, r²SCAN single point, 4 runs (3 atoms): from 4 s (8×8×8 k-mesh, light settings) to 7 s (8×8×8 k-mesh, spin-polarised, light settings) on 4 vCPUs (AMD EPYC), summing to 21 s.", "Our DFT code, r²SCAN relaxation, 2 runs (3 atoms): 9 s (9×9×9 k-mesh, 4 steps) and 19 s (15×15×15 k-mesh, 5 steps) on 4 vCPUs (AMD EPYC).", "Our DFT code, r²SCAN single point with band energies (3 atoms, 9×9×9 k-mesh, bands at 132 k-points): 7 s on 4 vCPUs (AMD EPYC).", "Our DFT code, r²SCAN single point with density of states (3 atoms, 13×13×13 k-mesh): 9 s on 4 vCPUs (AMD EPYC).", "Our DFT code, r²SCAN+SOC single point with density of states (3 atoms, 13×13×13 k-mesh): 12 s on 16 vCPUs (AMD EPYC).", "Together these used 8.3 vCPU-minutes."]}}